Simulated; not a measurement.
{"formula": "NaFe(SO4)F", "space_group": "C2/c", "property": "refractive index and optical absorption", "method": {"name": "r²SCAN+U by independent particles, moved to HSE06's gap, without excitons, local fields, phonons or spin–orbit coupling", "program": "dft", "known_error": "We have no test on magnets, and in our tests on 54 other crystals with direct gaps over 1.2 eV, it missed the refractive index measured below the gap by 3% on average."}, "notes": ["In a magnet one shift for all transitions is crude, and those within an ion's own shell, which colour many such crystals, are missing.", "The onsets share the error of HSE06's gap. In our tests on 44 magnetic insulators of 3d metals, HSE06 missed the measured gap, mostly an edge of absorption, by 0.7 eV on average, and was usually too wide.", "The remaining notes are on the crystal's structure and ground state.", "In our tests on oxides, the gap in r²SCAN with a U missed measured ones by 0.5 eV on average, and was about as often too wide as too narrow.", "r²SCAN+U can choose the wrong magnetic order, or give one to a crystal that really has none."], "caution": "Some of these results are doubtful; see the notes after them.", "structure": {"cell": {"a": 6.647, "b": 8.715, "c": 7.199, "beta": 113.37}, "sites": [["Na", "4e", 0, 0.3388, 0.25], ["Fe", "4a", 0, 0, 0], ["S", "4e", 0, 0.6814, 0.25], ["O", "8f", 0.1108, 0.2209, 0.6497], ["O", "8f", 0.1615, 0.4191, 0.9032], ["F", "4e", 0, 0.0881, 0.25]], "relaxed_in": "r²SCAN+U (U = 2.5 eV on Fe)", "starting_structure": "a calculated one from the Materials Project"}, "values": {"refractive_index_at_long_wavelengths": 1.61, "electronic_permittivity": 2.58, "refractive_index_at_589_nm": 1.62, "refractive_index_at_589_nm_by_polarisation": {"at 4° from a": 1.61, "nearly perpendicular to the ab plane": 1.62, "along b": 1.63}, "birefringence_at_long_wavelengths": 0.014, "birefringence_at_589_nm": 0.015, "abbe_number": 65, "onset_of_direct_absorption_at_1_per_μm_eV": 5.86, "onset_above_band_gap_eV": 1.42, "onset_of_direct_absorption_at_10_per_μm_eV": 6.97, "direct_absorption_at_589_nm_per_μm": 0, "efficiency_of_an_ideal_solar_cell_0.5_μm_thick_by_direct_absorption_percent": 0.0}, "ground_state": {"method": "r²SCAN+U", "program": "dft", "energy_above_hull_meV_per_atom": 0, "magnetic_order": "antiferromagnetic"}, "notes_on_the_results": {"notes": ["Every transition is moved up by 0.77 eV, which makes the least direct gap 4.45 eV, as in HSE06. That is also its band gap, to within 0.02 eV.", "The transition across r²SCAN+U's least direct gap is forbidden or nearly so: its Kane energy 2|p|²/m is under 0.01 eV. No transition at that point up to 3.0 eV higher has a mean Kane energy of 1 eV.", "Direct absorption that is under 1 per μm, but can still matter in a thick piece, begins at the least direct gap of 4.45 eV.", "Some polarisation reaches 1 per μm at 4.60 eV, but from 4.63 to 5.83 eV none does, and only at 6.03 eV do they all.", "Up to 11 eV, the mean ε₂, smoothed, has peaks of 0.43 at 7.0 eV and 0.62 at 7.6 eV.", "A weaker band lies below the main absorption, and the onset at 1 per μm may be either's."]}, "run_times": {"this_property": ["HSE06 single point with band energies (32 atoms, 20 k-points, bands at 1 k-point, spin-polarised): 8.1 min on 16 vCPUs (AMD EPYC).", "r²SCAN+U single point with independent-particle optics, 2 runs (32 atoms, 120 k-points, spin-polarised): 47 s (1 k-point for the optics, 72 empty bands) and 34 min (107 empty bands) on 16 vCPUs (AMD EPYC).", "Together these used 11 vCPU-hours."]}}